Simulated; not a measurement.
{"title": "A matched pair for the selective deposition of Ru: Ru(tmm)(CO)₃, with SiMe₃(NMe₂) as the inhibitor, on Ru(0001) and on bare HfO₂", "precursor": "Ru(tmm)(CO)₃ [tricarbonyl(trimethylenemethane)ruthenium]", "inhibitor": "SiMe₃(NMe₂) [(dimethylamino)trimethylsilane]", "co-reactant": "H₂ [hydrogen]", "series": ["Selective deposition: Ru(tmm)(CO)₃ [tricarbonyl(trimethylenemethane)ruthenium], after SiMe₃(NMe₂) [(dimethylamino)trimethylsilane], on two surfaces. The first is bare Ru(0001), and the second is each member in turn"], "method": "Plane-wave PAW DFT, on periodic slabs. Learned potentials quenched any glass and proposed the poses and paths, and r²SCAN+rVV10 refined the lowest, so it gives the structures, bond lengths and charges. The other functionals' energies are single points on those structures, with hybrids only where the slab has a gap. A lower pose or path may exist, and only a few sorts of first reaction were searched. On a layer those were up to three sorts at what is left of the surface, and one attack on the inhibitor.", "known_errors": "Such calculations failed our test of whether they predict a measured selectivity. A kinetic rule, which we fixed beforehand, turned their energies into a call of growth on one surface, on the other, or with no selectivity. It was right for 22 of 50 published cases (44%), where always saying “no selectivity” is right for 25. Of the 25 selective cases it got 6 and had 3 backwards, and it called 9 of the other 25 selective. Where all the functionals agreed it was right for 19 of 38. On 24 further cases it got 11, as does that same guess. This tests the slabs, the energies and that rule together, and says nothing of any one energy's accuracy. The simpler comparisons of rates that are given here weren't tested themselves, and neither they nor the methods' agreement should be read as a forecast of whether or where a film grows. Each surface is one small, ideal patch, which is taken to stay as it is. A rate is that of the most reactive site that was found, however scarce, so a face with few such sites can seem as reactive as one with many. Steps, grain boundaries, dirt, later reactions, the precursor's decomposition in the gas and the growth of nuclei are left out, so a ratio of first steps' rates isn't a film's selectivity. This method's transition states missed our check against measurements: r²SCAN+rVV10 put 18 of 19, mostly of small molecules on silicon and metals, lower against the gas than experiments do, and was off by 0.38 eV on average (76% of their mean size, or 3.7 decades in a rate at 250 °C), and rev-vdW-DF2 by 0.30 eV (59%). A second check judged r²SCAN+rVV10's mean errors by pass marks that we fixed beforehand. Its measurements are mostly of small molecules, and its desorptions mostly of weakly bound ones, near 200 K. The 55 free-energy barriers to desorption from metals were 22% off, mostly too high, which passes, but is no better than guessing one value for all (rev-vdW-DF2 was 30% off, mostly too low, and misses). Without Au and Ag r²SCAN+rVV10's error is 32%, which would miss. The 31 on bare oxides and graphite were 18% off, which passes (rev-vdW-DF2 was 29% off, and misses). The 20 prefactors of desorption were 1.5 decades off, mostly too high, which only just passes, but is no better than guessing one value for all. The 16 free-energy barriers to a first reaction on metals were 26% off, mostly too low, which misses (rev-vdW-DF2 was 26% off, mostly too low, and misses). The 14 free-energy barriers to a layer's decomposition on metals were 51% off, mostly too high, which misses, and is no better than guessing one value for all (rev-vdW-DF2 was 50% off, and misses). The worst was four times too high, in a perfect layer that left its fragments no free site, and 3 more layers gave no value. The 10 chances that a precursor reacts at a collision were 4.2 decades off, too high in 8, which misses, and is no better than guessing one value for all (rev-vdW-DF2 was 4.0 decades off, too high in 8, and misses). About half of those references are our estimates from the dose that saturates a face, whereas the calculation is for its best site. The 12 chances that H₂ or CH₄ reacts at a collision with a metal were 1.6 decades off, too high in 12, which passes (rev-vdW-DF2 was 1.0 decades off, too high in 10, and passes). The 43 full layers' densities were 27% off, which misses. On metals the outcome was right for 42 of 43 molecules that react on heating, and 18 of 27 that leave whole, which misses. Another 5 of its slowest cases hadn't ended. No rate was checked for a precursor of Mo, Ru or Hf, on a native oxide, or for any precursor on a layer.", "definitions": "Energies are electronic ones, in eV, with no zero-point term. A binding energy, a top and a reaction energy count from the surface and the molecule apart, and are negative where they lie lower. A reaction's top is its highest saddle, or what stands in for one, and its products may lie higher still. Its barrier is that top above the whole molecule's bound state, as it's given. No barrier was searched between that state and the gas or a path's start, so the desorption barrier is taken as the binding's size. A reaction's values are those of the site where its path was followed, and its product may lie lower at another. A table of the fastest reaction's rates takes each method's own fastest at each temperature. But on a layer each reaction's way in from the gas was followed too, and gives the top where it's the harder step. A layer's loss counts from the intact layer, with any co-reactant apart. It's that of one of the better-held molecules, so a weaker one may go sooner, and the last ones later. A method that has no value for it is given r²SCAN+rVV10's in the fates. Those and the uptakes are a freshly dosed layer's, before any co-reactant. A star marks what is bound to the surface, and ·H a molecule or ligand that has taken up a hydrogen.", "rates": {"about": "Rates are by transition-state theory, from each named method's energies on r²SCAN+rVV10's structures, with a value for each temperature. The spread is the range of the methods' logarithms. rev-vdW-DF2 and optB88-vdW are close kin, so their agreement shows little. Gases are ideal, with their translation, rigid rotation, symmetry number and spin. Calculated vibrations are r²SCAN+rVV10's harmonic ones, of the whole molecule and of the surface's light atoms that it engages. A small imaginary one counts as real, and any under 50 cm⁻¹ is raised to that. Estimated vibrations come from a rule of ours, which turns a gas's rigid motions into soft vibrations and is fitted to calculated ones, so their prefactors are only typical ones. On 919 calculated states, most of them outside that fit, it misses the free energy's thermal part by 12% on average (about 13-fold in a rate at 280 °C), and by far more with bulky ligands, so it's shifted to match a like calculated state where there is one. For a bulky precursor that is bonded or reacting on an insulator's layer, that shift instead comes from fits of ours to how tightly its structure is held, made on about 4,000 calculated states. With each face left out in turn, they miss those states' thermal part by 5% on average (about threefold in a rate at 250 °C). They're less sure in the most crowded states, and at a top that is no saddle. On a conductor's layer the same fits are used, and are less sure, since they were made on insulators. They're corrected there by half of their mean miss on the clean face, for that precursor or else for others. Every site is taken to cover 0.2 nm², to match the calculated one, to ignore its neighbours and to trap each molecule that strikes it while it's empty. Desorption follows from that by detailed balance. “At once” marks a constant over kT/h, about 10¹³ s⁻¹, where this theory fails and no spread is given. A reaction's rate is how fast an unreacted site is converted for good, if that were its only reaction. A product can fall back until its by-product leaves, or until a further step uses it up, which is assumed to take a second. Only the time that a site spends unreacted is counted, unless a reaction's note says otherwise, so a rate can exceed that step's. A layer's group that leaves as a molecule counts as lost only once it's in the gas. An H atom that splits off an arriving molecule on a metal is assumed not to return. The rate includes the wait for a molecule, so it can't exceed the collisions, and methods that all reach that limit may still differ on the barrier. Tunnelling, other conformers and a weakly bound molecule's free gliding are left out, so the spread isn't the whole error. These are single steps on an ideal face, and not rates of growth.", "celsius": [150, 250, 350], "pressures_Pa": {"precursor": 10, "inhibitor": 100, "co-reactant": 100}}, "surfaces": {"Ru(0001)": {"is": "bare Ru(0001)", "work_function_eV": {"r²SCAN+rVV10": 5.15}}, "bare HfO₂": {"is": "bare amorphous HfO₂", "note": "This is one patch of 1.2 nm² of one glass, whose sites differ from each other and from other patches'.", "slab's_band_edges_from_the_vacuum_eV": {"r²SCAN+rVV10": {"highest_filled": -7.09, "lowest_empty": -2.8}, "HSE06-D3(BJ)": {"highest_filled": -7.79, "lowest_empty": -2.43}}}}, "precursor_on_the_clean_surfaces": {"Ru(0001)": {"doubts": ["Some of these results are doubtful; see the notes after them."], "whole_molecule": {"held_by": "10 bonds between its C and the face's Ru, 3 bonds between its Ru and the face's Ru and 1 bond between its O and the face's Ru", "shortest_distances_Å": {"its C to the face's Ru": 2.0, "its Ru to the face's Ru": 2.66, "its O to the face's Ru": 2.19}, "its_most_stretched_bond": "Ru–C, by 61%", "bader_charge_of_the_bound_molecule_e": -1.39, "binding_energy_eV": {"r²SCAN+rVV10": -4.17, "rev-vdW-DF2": -3.54, "optB88-vdW": -3.2, "spread": "0.97 eV (23%)"}, "vibrations": "calculated", "desorption": {"log10_prefactor_per_second_at_250_C": 18.9, "log10_rate_constant_per_second": {"r²SCAN+rVV10": [-32.3, -22.5, -15.8], "rev-vdW-DF2": [-24.7, -16.3, -10.7], "optB88-vdW": [-20.7, -13.1, -8.0], "spread": [11.6, 9.4, 7.8]}}}, "fastest_reaction_by_r²SCAN+rVV10_at_250_C": {"equation": "Ru(tmm)(CO)₃ → C₇H₅O₃Ru* + H*, by C–H scission", "doubts": ["Its top is the highest structure on the lowest way through all that DFT's search calculated, and may be no true saddle.", "Some of these results are doubtful; see the notes after them."], "sort": "scission of one of its C–H bonds", "lengths_at_its_top_Å": {"C–H, parting": 1.57}, "bader_charge_of_the_gas's_atoms_at_its_end_e": -1.74, "reaction_energy_eV": {"r²SCAN+rVV10": -4.55, "rev-vdW-DF2": -3.88, "optB88-vdW": -3.49, "spread": "1.06 eV (23%)"}, "vibrations": "calculated", "log10_prefactor_per_second_at_250_C": 13.1, "notes_on_the_results": {"doubts": ["An approximate top stands in for its transition state, so its rate is rough."]}}, "other_reactions": [{"equation": "Ru(tmm)(CO)₃ → Ru(tmm)(CO)₂* + CO*", "doubts": ["Some of these results are doubtful; see the notes after them."], "r²SCAN+rVV10": {"reaction_energy_eV": -4.26}, "notes_on_the_results": {"doubts": ["At 250 °C its product mostly falls back.", "Its top has no imaginary vibration among the atoms that were moved, so it's very flat, or needs more of the face to move.", "Its reaction energy is that of a lower form of the product, to which no way was calculated."]}}], "notes_on_the_results": {"doubts": ["The bound molecule has a bond far longer than in the gas (Ru–C, by 61%), so it's only loosely called whole. Its binding, and the barriers that count from it, are those of a molecule that has already opened or partly come apart."]}}, "bare HfO₂": {"cell": "1.19 nm², 93 atoms before the gas, 1×1 k-points and 540 eV", "doubts": ["Some of these results are doubtful; see the notes after them."], "whole_molecule": {"held_by": "1 bond between its C and the face's Hf, 1 bond between its Ru and the face's O and 1 bond between its O and the face's Hf", "shortest_distances_Å": {"its C to the face's Hf": 2.41, "its Ru to the face's O": 2.11, "its O to the face's Hf": 2.4}, "its_most_stretched_bond": "Ru–C, by 69%", "bader_charge_of_the_bound_molecule_e": -0.01, "binding_energy_eV": {"r²SCAN+rVV10": -1.24, "rev-vdW-DF2": -0.82, "optB88-vdW": -1.11, "HSE06-D3(BJ)": -1.22, "ωB97M-V": -1.16, "spread": "0.42 eV (34%)"}, "vibrations": "calculated", "desorption": {"log10_prefactor_per_second_at_250_C": 18.6, "log10_rate_constant_per_second": {"r²SCAN+rVV10": [4.4, 7.1, 8.9], "rev-vdW-DF2": [9.4, 11.2, 12.4], "optB88-vdW": [6.0, 8.4, 10.0], "HSE06-D3(BJ)": [4.7, 7.4, 9.1], "ωB97M-V": [5.4, 8.0, 9.7], "spread": [5.0, 4.1, 3.5]}}}, "fastest_reaction_by_r²SCAN+rVV10_at_250_C": {"equation": "Ru(tmm)(CO)₃ → RuC₇H₆O₃*, with new covalent bonds", "doubts": ["Some of these results are doubtful; see the notes after them."], "sort": "a reaction in which its C bonds to the face's O", "lengths_at_its_top_Å": {"C–O, forming": 2.01}, "bader_charge_of_the_gas's_atoms_at_its_end_e": -0.18, "reaction_energy_eV": {"r²SCAN+rVV10": -1.52, "rev-vdW-DF2": -1.08, "optB88-vdW": -1.23, "HSE06-D3(BJ)": -1.5, "ωB97M-V": -1.36, "spread": "0.44 eV (29%)"}, "vibrations": "calculated", "log10_prefactor_per_second_at_250_C": 12.7, "notes_on_the_results": {"doubts": ["By r²SCAN+rVV10 at 250 °C its product mostly falls back, so its rate rests on the assumed further step, and would be higher if that is quicker."]}}, "other_reactions": [{"equation": "Ru(tmm)(CO)₃ → Ru(tmm)(CO)₂* + CO", "r²SCAN+rVV10": {"reaction_energy_with_the_by_product_in_the_gas_eV": -0.27}}], "notes_on_the_results": {"doubts": ["The bound molecule has a bond far longer than in the gas (Ru–C, by 69%), so it's only loosely called whole. Its binding, and the barriers that count from it, are those of a molecule that has already opened or partly come apart."]}}}, "inhibitor_on_the_clean_surfaces": {"Ru(0001)": {"whole_molecule": {"held_by": "1 bond between its N and the face's Ru", "shortest_distances_Å": {"its N to the face's Ru": 2.35}, "its_most_stretched_bond": "Si–N, by 5%", "bader_charge_of_the_bound_molecule_e": 0.03, "binding_energy_eV": {"r²SCAN+rVV10": -1.45, "rev-vdW-DF2": -1.1, "optB88-vdW": -1.15, "spread": "0.35 eV (24%)"}, "vibrations": "calculated", "desorption": {"log10_prefactor_per_second_at_250_C": 18.7, "log10_rate_constant_per_second": {"r²SCAN+rVV10": [1.7, 5.0, 7.2], "rev-vdW-DF2": [5.9, 8.4, 10.0], "optB88-vdW": [5.3, 7.9, 9.6], "spread": [4.2, 3.4, 2.8]}}}, "fastest_reaction_by_r²SCAN+rVV10_at_250_C": {"equation": "SiMe₃(NMe₂) → C₅H₁₄NSi* + H*, by C–H scission", "doubts": ["Some of these results are doubtful; see the notes after them."], "sort": "scission of one of its C–H bonds", "lengths_at_its_top_Å": {"C–H, parting": 1.45}, "bader_charge_of_the_gas's_atoms_at_its_end_e": -0.6, "reaction_energy_eV": {"r²SCAN+rVV10": -2.25, "rev-vdW-DF2": -1.81, "optB88-vdW": -1.68, "spread": "0.57 eV (25%)"}, "vibrations": "calculated", "log10_prefactor_per_second_at_250_C": 12.0, "notes_on_the_results": {"doubts": ["Its reaction energy is that of a lower form of the product, to which no way was calculated."]}}, "other_reactions": [{"equation": "SiMe₃(NMe₂) → SiMe₃* + NMe₂*", "doubts": ["Some of these results are doubtful; see the notes after them."], "r²SCAN+rVV10": {"reaction_energy_eV": -2.14}, "notes_on_the_results": {"doubts": ["No path was found.", "On its path the molecule comes near its periodic image, so the values include that contact.", "Its reaction energy is that of a lower form of the product, to which no way was calculated."]}}]}, "bare HfO₂": {"cell": "1.19 nm², 93 atoms before the gas, 1×1 k-points and 540 eV", "whole_molecule": {"held_by": "1 bond between its N and the face's Hf", "shortest_distances_Å": {"its N to the face's Hf": 2.37}, "its_most_stretched_bond": "Si–N, by 6%", "bader_charge_of_the_bound_molecule_e": 0.08, "binding_energy_eV": {"r²SCAN+rVV10": -1.8, "rev-vdW-DF2": -1.54, "optB88-vdW": -1.76, "HSE06-D3(BJ)": -1.94, "ωB97M-V": -1.91, "spread": "0.40 eV (22%)"}, "vibrations": "calculated", "desorption": {"log10_prefactor_per_second_at_250_C": 19.0, "log10_rate_constant_per_second": {"r²SCAN+rVV10": [-0.8, 3.0, 5.6], "rev-vdW-DF2": [2.3, 5.5, 7.7], "optB88-vdW": [-0.3, 3.4, 5.9], "HSE06-D3(BJ)": [-2.4, 1.7, 4.5], "ωB97M-V": [-2.1, 2.0, 4.7], "spread": [4.7, 3.8, 3.2]}}}, "fastest_reaction_by_r²SCAN+rVV10_at_250_C": {"equation": "SiMe₃(NMe₂) → SiMe₃* + NMe₂*", "doubts": ["Some of these results are doubtful; see the notes after them."], "sort": "scission of its Si–NMe₂ bond", "lengths_at_its_top_Å": {"Si–N, parting": 2.3, "Si–O, forming": 1.78, "N–Hf, forming": 2.21}, "bader_charge_of_the_gas's_atoms_at_its_end_e": 0.28, "reaction_energy_eV": {"r²SCAN+rVV10": -2.64, "rev-vdW-DF2": -2.24, "optB88-vdW": -2.5, "HSE06-D3(BJ)": -2.84, "ωB97M-V": -2.77, "spread": "0.60 eV (23%)"}, "vibrations": "calculated", "log10_prefactor_per_second_at_250_C": 11.1, "notes_on_the_results": {"doubts": ["A path with a saddle 0.20 eV lower was passed over, for its poorer product or its other stages.", "Its reaction energy is that of a lower form of the product, to which no way was calculated."]}}}}, "inhibitor_layers": {"Ru(0001)": {"form": "a layer of SiC₅H₁₄N from SiMe₃(NMe₂), held by C–Ru and N–Ru bonds (SiMe₃(NMe₂) → SiC₅H₁₄N* + ½ H₂)", "molecules_in_the_cell": 3, "molecules_per_nm2": 1.9, "height_Å": 5.4, "bonds_to_the_face": {"C–Ru": {"for_each_molecule": 3.0, "mean_Å": 2.33}, "N–Ru": {"for_each_molecule": 1.0, "mean_Å": 2.34}}, "share_of_the_face_hidden_from_above": 0.8, "widest_opening_from_above_Å": 1.8, "widest_opening_with_one_missing_Å": 7.6, "loss_by_heat": {"equation": "C₅H₁₄NSi* → CH₂* + C₄H₁₂NSi*", "doubts": ["Only the scission of one of each molecule's Si–C bonds was searched. Its other bonds may part far sooner.", "Some of these results are doubtful; see the notes after them."], "reaction_energy_eV": {"r²SCAN+rVV10": -0.73, "rev-vdW-DF2": -0.68, "optB88-vdW": -0.59, "spread": "0.14 eV (19%)"}, "vibrations": "calculated and estimated", "log10_rate_of_crossing_its_top_per_molecule_per_second": {"r²SCAN+rVV10": [10.1, 10.6, 11.0], "rev-vdW-DF2": [10.3, 10.8, 11.1], "optB88-vdW": [9.4, 10.1, 10.5], "spread": [0.9, 0.7, 0.6]}, "notes_on_the_results": {"doubts": ["By r²SCAN+rVV10 at 250 °C its product mostly falls back, so its rate of crossing is an upper limit on its decomposing by this path.", "Another proposed path, which might be lower, came to nothing in DFT.", "In C₅H₁₄NSi* → CH₂* + C₄H₁₂NSi* nothing was followed to the gas. Its products were reached by no joined path, and may still lie far above their lowest places. So the molecule may decompose nearly as fast as it crosses that top.", "Its reaction energy is that of a lower form of the product, to which no way was calculated."]}}, "loss_by_H₂": {"equation": "C₅H₁₄NSi* + H₂ → SiMe₃(NMe₂) + H*", "doubts": ["Some of these results are doubtful; see the notes after them."], "reaction_energy_with_the_by_product_in_the_gas_eV": {"r²SCAN+rVV10": 0.61, "rev-vdW-DF2": 0.45, "optB88-vdW": 0.54, "spread": "0.16 eV (26%)"}, "vibrations": "calculated", "log10_rate_per_molecule_per_second": {"r²SCAN+rVV10": [-1.6, 2.5, 4.5], "rev-vdW-DF2": [1.6, 3.6, 3.9], "optB88-vdW": [2.0, 3.4, 3.5], "spread": [3.6, 1.1, 1.0]}, "notes_on_the_results": {"doubts": ["This is of H₂'s binding. The face has rearranged under the bound molecule, in that 2 of its Ru–C and 1 of its Ru–H bonds parted. The binding includes that, and no barrier to it was searched for.", "This is of H₂'s binding. The bound molecule has a bond far longer than in the gas (H–H, by 31%), so it's only loosely called whole.", "The layer is crowded, in that its weakest molecule gains 0.4 eV less than a lone one in r²SCAN+rVV10. Any one molecule's loss can relieve that, so a fast loss may only thin the layer."]}}}, "bare HfO₂": {"form": "a layer of SiC₃H₉ and C₂H₆N from SiMe₃(NMe₂), held by Si–O bonds (SiMe₃(NMe₂) → SiC₃H₉* + C₂H₆N*)", "doubts": ["Some of these results are doubtful; see the notes after them."], "molecules_in_the_cell": 1, "molecules_per_nm2": 0.8, "height_Å": 3.9, "bonds_to_the_face_of_its_largest_fragment": {"Si–O": {"for_each_molecule": 1.0, "mean_Å": 1.68}}, "share_of_the_face_hidden_from_above": 0.43, "widest_opening_from_above_Å": 6.2, "notes_on_the_results": {"doubts": ["The layer that we call full hides 43% of the face, not counting the face's own groups, and has an opening 6.2 Å wide. One more molecule can be added, and only our criterion on its energy stops the layer there.", "Its first molecule's energy is -2.20 eV in r²SCAN+rVV10, where the separate calculation of its reactions on the clean face gave -2.64, at another site or in another pose or cell."]}}}, "precursor_on_a_full_layer": {"Ru(0001)": {"note": "These take the layer as given, though r²SCAN+rVV10 doesn't show it to stay at 150 or 250 or 350 °C.", "cell": "1.57 nm², with 163 atoms in the slab and its layer, 2×2 k-points and a cutoff of 540 eV", "not_searched": ["No attack on the inhibitor was searched, since none of the usual sorts suits it and this precursor."], "whole_molecule": {"held_by": "no bond or hydrogen bond, going by distances", "shortest_distances_Å": {"its O to an inhibitor's H": 2.4}, "height_of_its_Ru_above_the_undisturbed_layer's_highest_heavy_atom_Å": 2.3, "bader_charge_of_the_bound_molecule_e": -0.02, "binding_energy_eV": {"r²SCAN+rVV10": -0.45, "rev-vdW-DF2": -0.33, "optB88-vdW": -0.55, "spread": "0.22 eV (49%)"}, "vibrations": "estimated", "desorption": {"log10_rate_constant_per_second": {"r²SCAN+rVV10": ["at once", "at once", "at once"], "rev-vdW-DF2": ["at once", "at once", "at once"], "optB88-vdW": [12.3, "at once", "at once"]}}}, "notes_on_the_results": {"doubts": ["The whole precursor binds more strongly once it has entered between the inhibitors, which is listed as a reaction."]}}, "bare HfO₂": {"cell": "1.19 nm², with 115 atoms in the slab and its layer, 1×1 k-points and a cutoff of 540 eV", "not_searched": ["The layer leaves no site for a reaction in which its C bonds to the face's O."], "whole_molecule": {"held_by": "bonding of its O to the face's Hf", "shortest_distances_Å": {"its O to the face's Hf": 2.37}, "height_of_its_Ru_above_the_undisturbed_layer's_highest_heavy_atom_Å": -0.4, "bader_charge_of_the_bound_molecule_e": -0.02, "binding_energy_eV": {"r²SCAN+rVV10": -1.03, "rev-vdW-DF2": -0.85, "optB88-vdW": -1.19, "HSE06-D3(BJ)": -1.12, "ωB97M-V": -1.04, "spread": "0.34 eV (33%)"}, "vibrations": "estimated", "desorption": {"log10_prefactor_per_second_at_250_C": 17.1, "log10_rate_constant_per_second": {"r²SCAN+rVV10": [6.1, 8.2, 9.6], "rev-vdW-DF2": [8.2, 9.9, 11.1], "optB88-vdW": [4.2, 6.7, 8.4], "HSE06-D3(BJ)": [5.0, 7.4, 8.9], "ωB97M-V": [5.9, 8.1, 9.5], "spread": [4.0, 3.2, 2.7]}}}, "fastest_reaction_by_r²SCAN+rVV10_at_250_C": {"equation": "Ru(tmm)(CO)₃ → Ru(tmm)(CO)₂* + CO", "sort": "loss of its CO to the gas", "lengths_at_its_top_Å": {"Ru–C, parting": 2.54, "Ru–O, forming": 2.74}, "reaction_energy_with_the_by_product_in_the_gas_eV": {"r²SCAN+rVV10": 0.42, "rev-vdW-DF2": 0.7, "optB88-vdW": 0.42, "HSE06-D3(BJ)": 0.32, "ωB97M-V": 0.17, "spread": "0.53 eV (126%)"}, "desorption_barrier_of_the_by_product_eV": {"r²SCAN+rVV10": 0.32, "rev-vdW-DF2": 0.24, "optB88-vdW": 0.34, "HSE06-D3(BJ)": 0.21, "ωB97M-V": 0.24, "spread": "0.13 eV (41%)"}, "vibrations": "calculated and estimated", "log10_prefactor_per_second_at_250_C": 12.4}, "other_reactions": [{"equation": "[C₂H₆N]* + Ru(tmm)(CO)₃ → [C₂H₆N]Ru(tmm)(CO)₂* + CO, where the inhibitor's group is in square brackets", "doubts": ["Some of these results are doubtful; see the notes after them."], "r²SCAN+rVV10": {"reaction_energy_with_the_by_product_in_the_gas_eV": 0.81}, "notes_on_the_results": {"doubts": ["Its saddle wasn't followed down to the reactants and the products."]}}]}}, "precursor_on_a_layer_with_one_molecule_missing": {"Ru(0001)": {"note": "These take the layer as given, though r²SCAN+rVV10 doesn't show it to stay at 150 or 250 or 350 °C.", "cell": "1.57 nm², with 142 atoms in the slab and its layer, 2×2 k-points and a cutoff of 540 eV", "not_searched": ["No further reaction was searched, since in the learned potential the precursor reacts freely with the face itself."], "whole_molecule": {"held_by": "bonding of its C to the face's Ru, bonding of its Ru to the face's Ru and bonding of its O to the face's Ru", "shortest_distances_Å": {"its Ru to the face's Ru": 2.62, "its C to the face's Ru": 1.95}, "height_of_its_Ru_above_the_undisturbed_layer's_highest_heavy_atom_Å": -2.3, "bader_charge_of_the_bound_molecule_e": -1.38, "binding_energy_eV": {"r²SCAN+rVV10": -3.9, "rev-vdW-DF2": -3.33, "optB88-vdW": -3.19, "spread": "0.71 eV (18%)"}, "vibrations": "estimated", "desorption": {"log10_prefactor_per_second_at_250_C": 19.0, "log10_rate_constant_per_second": {"r²SCAN+rVV10": [-27.3, -18.4, -12.4], "rev-vdW-DF2": [-20.4, -12.9, -7.8], "optB88-vdW": [-18.8, -11.6, -6.7], "spread": [8.5, 6.8, 5.7]}}}, "fastest_reaction_by_r²SCAN+rVV10_at_250_C": {"equation": "Ru(tmm)(CO)₃ → Ru(tmm)(CO)₂* + CO*", "doubts": ["Some of these results are doubtful; see the notes after them."], "sort": "scission of its Ru–CO bond", "reaction_energy_eV": {"r²SCAN+rVV10": -3.65, "rev-vdW-DF2": -2.98, "optB88-vdW": -2.99, "spread": "0.67 eV (18%)"}, "vibrations": "estimated", "notes_on_the_results": {"doubts": ["Its energy rises all the way to its products, with no transition state. By r²SCAN+rVV10 at 250 °C its product mostly falls back, so its rate rests on the assumed further step, and would be higher if that is quicker, as when its parts move apart on the metal or one of them desorbs."]}}}, "bare HfO₂": "The cell holds one molecule, so this is the clean surface."}, "comparison": {"about": "These are calculated steps on ideal slabs, and no forecast of whether or where a film grows, even where the methods agree. A rule that we built on such steps called 22 of 50 published cases of selective deposition rightly (44%), where always saying “no selectivity” gets 25. What follows comes from the same states as the rates above. The precursor's uptake is how often an empty site gains it for at least a second. Where the bound molecule stays that long, every collision is assumed to count, less any that a calculated saddle before that state turns back. Otherwise it's the collisions times the chance of its likeliest reaction that leaves its central atom there. It has a range where a product can fall back or carry that atom off, or where the whole molecule, if it ignored its neighbours, would fill most sites but leaves within a second, as the further step that uses that state up takes a second or no time. Where r²SCAN+rVV10 has a by-product leave within that second, its calculated exit is the further step, and gives no range. By our own criterion the inhibitor stays where a lone molecule takes the layer's form within 100 s at 100 Pa, and then can't return to the gas within a second. A form that loses an H to a metal, or an acidic one to a bare metallic nitride's N or a metal's adsorbed O (whose hop to the metal is assumed), stays instead unless it's over 0.2 eV uphill in free energy, with that H adsorbed or gone as H₂ at 0.1 Pa, and always where we lack the H's energy. The layer is then taken to be complete, unless heat removes one of its molecules, or takes one over the top of a scission on a metal (other than a β hydrogen's), within a second, which may only thin it, and the precursor then has no rate. Nor has it where a form that wouldn't last crosses such a top, or loses one of two fragments other than H, sooner than it returns to the gas. Otherwise, where no form stays the surface is taken to be clean, though a few molecules may still break there, and where only another form does, whose layer wasn't calculated, the precursor has no rate. A layer is full by our own cut-off on what a further molecule gains, and a missing molecule's site is as it was before the inhibitor came. Further bonds, cross-links and reactions of a molecule's leftover ligands are left out, and only a few sorts of loss were searched. A form that has given off a by-product is assumed not to return, though on a hydroxylated oxide it might, by taking a neighbouring OH's proton.", "the_inhibitor's_fate": {"Ru(0001)": {"note": "These leave out a possible way of decomposing, which wasn't searched.", "r²SCAN+rVV10": ["thins or decomposes", "thins or decomposes", "thins or decomposes"], "rev-vdW-DF2": ["thins or decomposes", "thins or decomposes", "thins or decomposes"], "optB88-vdW": ["thins or decomposes", "thins or decomposes", "thins or decomposes"]}, "bare HfO₂": {"note": "These leave out its decomposition, which has no calculated rate.", "r²SCAN+rVV10": ["stays", "stays", "stays"], "rev-vdW-DF2": ["stays", "stays", "stays"], "optB88-vdW": ["stays", "stays", "stays"], "HSE06-D3(BJ)": ["stays", "stays", "stays"], "ωB97M-V": ["stays", "stays", "stays"]}}, "log10_of_the_precursor's_uptake_on_Ru(0001)_over_that_on_bare HfO₂": {"without the inhibitor": {"r²SCAN+rVV10": ["0.0 to 2.4", "0.0 to 5.6", "0.1 to 6.6"], "rev-vdW-DF2": ["0.2 to 7.5", "0.9 to 9.8", "1.7 to 9.0"], "optB88-vdW": ["0.0 to 5.8", "0.0 to 6.9", "0.3 to 6.6"], "spread": [5.1, 4.2, 2.4]}}, "at_250_C": {"the inhibitor": "By r²SCAN+rVV10, on Ru(0001) the inhibitor thins or decomposes, and on bare HfO₂ it stays. On Ru(0001) heat breaks up a better-held molecule of the layer in very roughly 10^-11 s (C₅H₁₄NSi* → CH₂* + C₄H₁₂NSi*, -0.7 eV), though its fragments may rejoin. What that leaves can differ from the calculated gap. On Ru(0001) H₂ removes a better-held molecule of the layer in about 10^-3 s (C₅H₁₄NSi* + H₂ → SiMe₃(NMe₂) + H*, +0.6 eV), which may only thin it, as it's crowded. What that leaves can differ from the calculated gap. On bare HfO₂ the layer that we call full hides only 43% of the face, not counting any groups of the face's own. On bare HfO₂ no rate is given for the layer's loss by heat or H₂.", "without the inhibitor": "By r²SCAN+rVV10, on Ru(0001) the precursor binds by 4.2 eV and stays, and is assumed to be taken up at every collision, which is an upper limit, as any barrier on its way in is left out. On Ru(0001) its bound state already has a bond far longer than in the gas, and so is partly reacted. On bare HfO₂ the precursor is taken up by reacting (Ru(tmm)(CO)₃ → RuC₇H₆O₃*, with new covalent bonds), at about 10^-1 s⁻¹, or at about 10^4 s⁻¹ if that product, which can fall back, is used up at once. Its calculated uptake is left undecided between the two by all 3 methods."}}, "run_times": {"about": "Measured hours of all the calculations that this pair draws on, most of which other records share. A card is a GPU.", "programs": ["dft", "dft", "PET-MAD-S 1.6.0", "simple-dftd3 1.7"], "r²SCAN+rVV10": {"core_hours": 1762.44}, "rev-vdW-DF2": {"core_hours": 162.19}, "optB88-vdW": {"core_hours": 180.61}, "HSE06-D3(BJ)": {"core_hours": 127.64, "card_hours": 0.01}, "ωB97M-V": {"core_hours": 330.42, "card_hours": 0.02}, "searches, and other runs": {"core_hours": 531.74, "card_hours": 0.19}}}